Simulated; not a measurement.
{"formula": "Ba6PSe4", "space_group": "Cmcm", "property": "electric field gradients and quadrupole couplings", "method": {"name": "r²SCAN+rVV10", "program": "dft", "known_error": "In our tests on 74 crystals, none a known magnet or with a U, 83 quadrupole couplings lay typically 10% from the measured ones, but small ones can be far off, and in four salts with nearly degenerate d orbitals Fe's Mössbauer splittings were mostly 1.6 to 3 times too large."}, "notes": ["The gradients are for atoms at rest. Vzz is the tensor's principal value of largest size. A coupling is the size of eQVzz/h, for the isotope's tabulated quadrupole moment Q (Stone, IAEA, INDC(NDS)-0833, 2021). A site's number counts its element's sites in the structure's order.", "The gradients are those of the magnetic state, whose order, uneven filling of the orbitals or slight distortion can give a site a gradient or an asymmetry that the structure's symmetry forbids. Where it makes a site's atoms differ, the largest is given. An NQR line leaves out the hyperfine field of that order, which would split it.", "The remaining notes are on the crystal's structure and ground state.", "r²SCAN+rVV10 can give a metal moments that are too large, or that the real one lacks, and can choose the wrong order."], "caution": "Some of these results are doubtful; see the notes after them.", "structure": {"cell": {"a": 4.615, "b": 15.225, "c": 23.352}, "sites": [["Ba", "4a", 0, 0, 0], ["Ba", "4c", 0, 0.1875, 0.25], ["Ba", "8f", 0, 0.2759, 0.5861], ["Ba", "8f", 0, 0.4466, 0.1706], ["P", "4c", 0, 0.8404, 0.25], ["Se", "8f", 0, 0.0888, 0.1266], ["Se", "8f", 0, 0.361, 0.043]], "relaxed_in": "r²SCAN+rVV10", "starting_structure": "a guess, made by putting other elements into a known structure and scaling its cell"}, "values": {"sites": {"Ba1": {"Vzz_1e21_V_per_m2": -1.73, "asymmetry": 0.3, "Vzz_axis": "towards a neighbouring Se", "isotope": "137Ba", "quadrupole_coupling_size_MHz": 9.89, "highest_NQR_line_MHz": 5.02}, "Ba2": {"Vzz_1e21_V_per_m2": 2.24, "asymmetry": 0.72, "Vzz_axis": "along c", "isotope": "137Ba", "quadrupole_coupling_size_MHz": 12.8, "highest_NQR_line_MHz": 6.92}, "Ba3": {"Vzz_1e21_V_per_m2": 9.81, "asymmetry": 0.01, "Vzz_axis": "towards a neighbouring Se", "isotope": "137Ba", "quadrupole_coupling_size_MHz": 56.0, "highest_NQR_line_MHz": 28.0}, "Ba4": {"Vzz_1e21_V_per_m2": 9.36, "asymmetry": 0.19, "Vzz_axis": "at 18° to its shortest bond (to Se)", "isotope": "137Ba", "quadrupole_coupling_size_MHz": 53.4, "highest_NQR_line_MHz": 26.9}, "P": {"Vzz_1e21_V_per_m2": -3.32, "asymmetry": 0.96}, "Se1": {"Vzz_1e21_V_per_m2": 1.12, "asymmetry": 0.66}, "Se2": {"Vzz_1e21_V_per_m2": 1.91, "asymmetry": 0.18}}}, "ground_state": {"method": "r²SCAN+rVV10", "program": "dft", "energy_above_hull_meV_per_atom": 50, "magnetic_order": "ferromagnetic", "kind_of_order_is_decided_in_this_method": false}, "notes_on_the_results": {"notes": ["At P, Se1 and Se2, a coarser mesh of k-points may change the gradient by up to a quarter, or by 0.04 × 10²¹ V/m² where it is small.", "Where the asymmetry is near 1, Vzz's sign and axis say little.", "The remaining notes are on the crystal's structure and ground state.", "The magnetic order is undecided, since a rougher run with opposed spins, which are slight within the atomic spheres, ended near or below parallel spins and wasn't followed up."]}, "run_times": {"this_property": ["r²SCAN+rVV10 single point with electric field gradients, 2 runs (22 atoms, spin-polarised): 4.1 min (225 k-points) and 8.5 min (300 k-points) on 16 vCPUs (Intel Xeon)."]}}